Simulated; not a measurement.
{"formula": "YbTaH7", "space_group": "P2_1/m", "property": "relaxed structure and formation energy", "method": {"name": "r²SCAN", "program": "dft", "known_error": "On compounds other than oxides and halides in our tests, it missed measured formation enthalpies by 0.06 eV per atom and volumes by 1.6% on average. Its competing phases and elements may have used any of our builds. Put on one zero, their energies agreed within 0.13 meV per atom in nine of ten, but about one magnetic run in fifty ended in another state."}, "notes": ["The hull is built from a list of measured and predicted phases of these elements, in the same method. Most of those were relaxed by a learned potential and then loosely by DFT, which in a few left the potential's cell as it was.", "In our tests the cohesive energies of 22 transition metals missed by 0.4 eV per atom on average, and a compound carries its elements' errors in proportion.", "The formation energy leaves out zero-point energy, which matters with so much hydrogen.", "A label such as H1 counts that element's sites, in the structure's order.", "The formation energy is relative to fcc Yb, bcc Ta and H₂ molecules.", "r²SCAN binds trivalent Yb too weakly, by about 0.6 eV for each Yb atom beyond its usual error, and divalent YbCl₂ by 0.4, in our tests against measurement."], "caution": "Some of these results are doubtful; see the notes after them.", "structure": {"cell": {"a": 5.292, "b": 5.397, "c": 6.07, "beta": 111.01}, "sites": [["Yb", "2e", 0.0966, 0.25, 0.3006], ["Ta", "2e", 0.3691, 0.25, 0.8834], ["H", "2e", 0.0385, 0.25, 0.9059], ["H", "2e", 0.4631, 0.25, 0.2034], ["H", "2e", 0.5018, 0.25, 0.636], ["H", "4f", 0.1492, 0.0608, 0.6429], ["H", "4f", 0.299, 0.5537, 0.9929]], "relaxed_in": "r²SCAN", "before_relaxation": {"source": "a guess, made by putting other elements into another crystal's structure, and relaxing or resizing it with learned potentials", "space_group": "P2_1/m", "cell": {"a": 5.308, "b": 5.135, "c": 6.209, "beta": 110.03}, "sites": [["Yb", "2e", 0.11, 0.25, 0.3037], ["Ta", "2e", 0.3736, 0.25, 0.8738], ["H", "2e", 0.0416, 0.25, 0.896], ["H", "2e", 0.4527, 0.25, 0.186], ["H", "2e", 0.5248, 0.25, 0.6381], ["H", "4f", 0.1587, 0.0507, 0.6367], ["H", "4f", 0.2944, 0.5609, 0.9803]]}}, "values": {"formation_energy_eV_per_atom": -0.348, "energy_above_hull_meV_per_atom": 0, "cohesive_energy_eV_per_atom": 3.27, "band_gap_eV": 0.0, "states_at_fermi_level_per_eV_per_atom": 0.18, "unenhanced_sommerfeld_coefficient_mJ_per_K2_per_mol_of_atoms": 0.42, "density_g_per_cm3": 7.41, "volume_Å3_per_atom": 8.99, "magnetic_order": "none", "formation_energy_with_spin_orbit_eV_per_atom": -0.344, "band_gap_with_spin_orbit_eV": 0.0, "states_at_fermi_level_with_spin_orbit_per_eV_per_atom": null, "dimensions_of_bonding": 3, "is_polar": false, "nearest_neighbours_Å": {"Ta–H": 1.8, "Yb–H": 2.22}, "neighbours": {"Yb": "9 H at 2.22 to 2.45 Å", "Ta": "9 H at 1.80 to 1.96 Å", "H1, H2 and H3": "1 Ta at 1.80 to 1.87 Å and 1 Yb at 2.22 to 2.37 Å", "H4": "1 Ta at 1.82 Å and 2 Yb at 2.22 and 2.24 Å", "H5": "2 Ta at 1.86 and 1.96 Å (110° apart) and 1 Yb at 2.45 Å"}, "shortest_distances_of_other_pairs_Å": {"Ta–Ta": 3.13, "Yb–Ta": 3.31, "Yb–Yb": 4.0}, "lowest_mixture_of_other_formulas": [{"formula": "YbTa2H7", "space_group": "I4mm", "share_of_atoms": 0.556, "formation_energy_eV_per_atom": -0.34, "structure_is_by_analogy": true}, {"formula": "H2", "share_of_atoms": 0.25}, {"formula": "Yb2H5", "space_group": "I4_1/amd", "share_of_atoms": 0.194, "formation_energy_eV_per_atom": -0.674, "structure_is_by_analogy": true}], "energy_above_that_mixture_meV_per_atom": -28}, "notes_on_the_results": {"notes": ["DFT reaches this structure both by itself and after a learned potential has taken the relaxation's first steps. No distortion of lower symmetry was looked for, except any that an order of spins or orbitals brings, so the crystal may be unstable against one.", "The values with spin–orbit coupling rest on a further run, with no atom moved. All the others leave it out. The states vary steeply with energy near the Fermi level, so their average can be far from the density at that level itself.", "The states at the Fermi level are averaged over about 0.1 eV. Its bands overlap so little that this average may be what gives it most of them, so they and the Sommerfeld coefficient are only rough.", "Through its 9 H, Yb shares a face with 1 Ta, and edges with 2 Yb and 4 Ta. Through its 9 H, Ta shares a face with 1 Yb, and edges with 4 Yb and 2 Ta.", "Another structure of this formula, one built by analogy with a form of SrTaF₇, in space group P-1, lies 4 meV per atom below the crystal, which counts as a tie, and has nearly the same volume.", "No lower state came from starting with parallel or opposed spins.", "Any gap is under 0.05 eV, as the valence and conduction bands touch or nearly do. They are at most 0.02 eV apart. r²SCAN puts ytterbium's filled 4f states too high, which often closes a gap. In that functional the crystal's electrons nearly fill whole bands, so the real one may well be a semiconductor.", "With spin–orbit coupling it has no gap, as the valence and conduction bands touch."]}, "run_times": {"relaxation_and_ground_state": ["The learned potential PET-MAD, first guess at the structure, which DFT may not use (18 atoms): 15 s on 4 vCPUs (Intel Xeon).", "r²SCAN single point, 2 runs (18 atoms, 60 k-points, spin-polarised): 12 to 15 s each on 4 vCPUs (Intel Xeon).", "r²SCAN single point, 11 runs: from 6 s (18 atoms, 210 k-points, light settings) to 14 s (36 atoms, 120 k-points, spin-polarised, light settings) on 16 vCPUs, summing to 1.8 min.", "r²SCAN relaxation, 2 runs (18 atoms): 9 s (96 k-points, 7 steps) and 13 s (240 k-points, 8 steps) on 16 vCPUs (AMD EPYC).", "r²SCAN single point with band energies, 3 runs (18 atoms, 280 k-points): from 7 s (bands at 29 k-points) to 17 s (bands at 1,322 k-points) on 16 vCPUs (AMD EPYC), summing to 35 s.", "r²SCAN single point with density of states (18 atoms, 126 k-points, 1,008-point k-mesh for the density of states): 11 s on 16 vCPUs (AMD EPYC).", "r²SCAN+SOC single point with density of states (18 atoms, 126 k-points, 1,008-point k-mesh for the density of states): 95 s on 16 vCPUs (AMD EPYC).", "r²SCAN+SOC single point with band energies (18 atoms, 126 k-points, bands at 13 k-points): 9 s on 16 vCPUs (AMD EPYC).", "Together these used 77 vCPU-minutes."]}}